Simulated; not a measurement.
{"property": "binding energies and charge levels of a defect pair", "host": "zinc-blende GaP", "formula": "GaP", "space_group": "F-43m", "defect": "O on a site of P next to S on a site of P", "symbol": "O_P–S_P", "method": "The defects' values and the gaps are calculated by DFT, and not measured. The main ones are the hybrid HSE06's, with r²SCAN's beside them where those were obtained. The program is the DFT code, a plane-wave PAW code, at 420 eV, with one mean-value k-point in each supercell. In every functional the cell is held at r²SCAN's lattice, and the host's sites and the distances between them are r²SCAN's. At each charge r²SCAN relaxed many starts in the small cell (sites, bonds made or broken, spins and random moves), and the best of those in the main cell. HSE06 then relaxed the best few at the charges that might be stable, with further starts where a carrier might settle on one atom. In the main cell the lowest states' energies add r²SCAN's change from that k-point to a 2×2×2 mesh. Charged cells have Kumagai and Oba's correction (Phys. Rev. B 89, 195205), by our own code, with the static permittivity. Band edges are the perfect crystal's in the same functional, a hybrid's from a coarse mesh plus r²SCAN's change to a fine one, and they aren't shifted to the measured gap. As a check of the size, r²SCAN's lowest structures were relaxed again in the large cell. There is no spin–orbit coupling, dispersion term or vibrational energy. Each run's spin is collinear and fixed. Open shells with no net spin were tried only on dangling bonds in a covalent crystal, or where some moments had turned over by themselves. Holes on separate anions were mostly tried only with parallel spins, so their net spin is undecided.", "known_error": "Against 60 measured levels of pairs, most of them in Si and none a deep one in an oxide, this method's HSE06 missed by 0.09 eV on average and by at most 0.42, so close levels or spins may be in the wrong order, and 14 of the 60 came out metastable or at or beyond a band's edge. Against 18 measured binding energies HSE06 missed by 0.21 eV on average and by at most 0.74, nearly always binding too strongly. Other functionals' values weren't checked against measurements. Levels in wide-gap oxides and nitrides are probably less sure, since they move with the share of exact exchange. The large cell moved about 95% of r²SCAN's levels and bindings by 0.09 eV or less, though it tends to move a layered host's further. Searching 61 defects again, with three times the random moves, found a lower state in HSE06 for 5 of them, by 0.2 to 0.5 eV, and at 7 of 183 stable charges.", "definitions": "The two parts are nearest neighbours of their kinds of site, and an interstitial lies beside its partner or on an atom beside it. A binding energy is the separate parts' energy less the pair's, so it's positive where they attract. At a fixed charge the parts share it in the cheapest way that their counted states allow, which may leave a hole (h⁺) or an electron (e⁻) to the crystal. At a given Fermi level each has its own stable charge, and electrons come and go at that level. A neutral defect is the lowest of its neutral state and its charged ones with their carriers given to the crystal, at the band's edge or self-trapped. Each charge has the lowest sites, shape and spin that were found for it, so a level may join states on unlike sites. Levels are thermodynamic. Stable charges, structures and unlabelled values are HSE06's. A level at or just beyond an edge is of a localised state, and may lie inside the real gap, above all where HSE06's is too narrow. Another functional's values are for the same charges, from its own valence band, and may lie outside its own gap. They're left out where no such state was obtained in it, or its lowest isn't counted. A state isn't counted if a carrier has over 30% of its weight spread on the far half of the atoms, so shallow, hydrogen-like levels are missing, and such a donor or acceptor shows as charged across the gap. Nor is one in which the host breaks down at an extreme charge, by joining its anions with more holes than the parts bring or by further atoms leaving their sites, though most that have a milder charge's shape do count, as do most pairs with v_O at +2. Such states weren't searched in full. A state's energy is its cell's less the perfect cell's, with its electrons exchanged at the valence band's top and no reservoir for its atoms. Its nearest atoms are in Å from its middle. An atom's moment is the spin in its share of the cell, which can be a neighbour's dangling bond's. A small v is a vacancy.", "notes_with_values_in_HSE06_unless_they_name_another_method": ["Some of these results are doubtful; see the notes after them."], "band_gap_eV": {"HSE06": 2.24, "r2SCAN": 1.84}, "binding_energies": {"at_fixed_charge": [{"reaction": "O_P(+1) + S_P(+1) → O_P–S_P(+2)", "binding_eV": {"HSE06": -0.2, "r2SCAN": -0.19, "r2SCAN_in_the_large_cell": -0.2}}, {"reaction": "O_P(-1) + S_P(+1) → O_P–S_P(0)", "binding_eV": {"HSE06": 0.98, "r2SCAN": 0.96, "r2SCAN_in_the_large_cell": 0.96}}], "by_fermi_level_in_HSE06": [{"fermi_level": "the valence band's top", "reaction": "O_P(+1) + S_P(+1) → O_P–S_P(+2)", "binding_eV": {"HSE06": -0.2}}, {"fermi_level": "mid-gap", "reaction": "O_P(+1) + S_P(+1) + 2 e⁻ → O_P–S_P(0)", "binding_eV": {"HSE06": 0.36}}, {"fermi_level": "the conduction band's bottom", "reaction": "O_P(-1) + S_P(+1) → O_P–S_P(0)", "binding_eV": {"HSE06": 0.98}}], "between_neutral_defects_in_HSE06": {"binding_eV": {"HSE06": 1.74}, "with_their_carriers_in_the_crystal": ["S_P(+1)"]}, "further_apart_in_r2SCAN": {"charge": 2, "about": "Some pairings beyond nearest neighbours, on the nearest pair's kinds of site, each relaxed once at its spin, with no search. A negative energy means that it's bound more strongly.", "pairings": [{"sites_apart_Å": 5.45, "energy_above_the_nearest_pair_eV": {"r2SCAN": 0.06}}]}}, "stable_charges_in_HSE06": [2, 0], "charge_transition_levels": [{"transition": "(+2/0)", "above_valence_band_eV": {"HSE06": 0.84, "r2SCAN": 0.55, "r2SCAN_in_the_large_cell": 0.54}, "below_conduction_band_in_HSE06_eV": 1.39}], "levels_of_metastable_charges_between": [{"transition": "(+2/+1)", "above_valence_band_eV": {"HSE06": 1.1, "r2SCAN": 0.78}, "below_conduction_band_in_HSE06_eV": 1.13}, {"transition": "(+1/0)", "above_valence_band_eV": {"HSE06": 0.58, "r2SCAN": 0.32}, "below_conduction_band_in_HSE06_eV": 1.66}], "parts_alone": {"O_P": {"stable_charges_in_HSE06": [1, 0, -1], "charge_transition_levels": [{"transition": "(+1/0)", "above_valence_band_eV": {"HSE06": 1.38, "r2SCAN": 1.05, "r2SCAN_in_the_large_cell": 1.05}, "below_conduction_band_in_HSE06_eV": 0.85}, {"transition": "(0/-1)", "above_valence_band_eV": {"HSE06": 1.48, "r2SCAN": 1.21, "r2SCAN_in_the_large_cell": 1.2}, "below_conduction_band_in_HSE06_eV": 0.76}]}, "S_P": {"stable_charges_in_HSE06": [1], "charge_transition_levels": []}}, "states": [{"method": "HSE06, with r²SCAN's change to the finer mesh in its energy", "charge": 2, "stable_for_fermi_levels_eV": [0.0, 0.84], "net_spin_μB": 0, "structure": "One O lies 0.45 Å from a 4-fold site of P, with 3 Ga at 1.95 to 2.03 Å. One S lies on a 4-fold site of P, with 4 Ga at 2.44 to 2.47 Å. Those two atoms are 3.46 Å apart.", "energy_eV": {"HSE06": 42.783}, "of_which_Kumagai_Oba_correction_eV": 0.344, "nearest_atoms": ["O -0.10 1.22 -1.22", "S 0.10 -1.22 1.22", "Ga 1.32 0.27 -0.27", "Ga -1.14 2.65 -0.22", "Ga -1.14 0.22 -2.65", "Ga -1.29 0.16 2.66", "Ga -1.29 -2.67 -0.16", "Ga 1.54 -2.64 2.64", "Ga 1.76 3.13 -3.13"], "next_state_found": {"method": "HSE06, with r²SCAN's change to the finer mesh in its energy", "higher_by_eV": {"HSE06": 0.09}, "net_spin_μB": 0, "structure": "One S lies on a 4-fold site of P, with 4 Ga at 2.43 to 2.51 Å. One O lies 0.41 Å from a 4-fold site of P, with 3 Ga at 1.96 to 2.05 Å. Those two atoms are 3.76 Å apart."}}, {"method": "HSE06, with r²SCAN's change to the finer mesh in its energy", "charge": 1, "stable_for_fermi_levels_eV": null, "net_spin_μB": 1, "structure": "One S lies on a 4-fold site of P, with 4 Ga at 2.41 to 2.46 Å. One O lies 0.56 Å from a 4-fold site of P, with 3 Ga at 1.99 Å. Those two atoms are 4.42 Å apart. Its largest moments, in μB, are 0.43 on Ga and 0.10 on O.", "energy_eV": {"HSE06": 43.888}, "of_which_Kumagai_Oba_correction_eV": 0.074}, {"method": "HSE06, with r²SCAN's change to the finer mesh in its energy", "charge": 0, "stable_for_fermi_levels_eV": [0.84, 2.24], "net_spin_μB": 0, "structure": "One O lies 0.78 Å from a 4-fold site of P, with 3 Ga at 1.93 to 1.98 Å. One Ga lies between the sites, with 1 O at 1.98 Å, 2 P at 2.48 Å and 1 Ga at 2.51 Å. One S lies on a 4-fold site of P, with 3 Ga at 2.35 to 2.36 Å. A 4-fold site of Ga is empty, 2.46 Å from the O, 1.22 Å from the Ga and 2.40 Å from the S.", "energy_eV": {"HSE06": 44.468}, "of_which_Kumagai_Oba_correction_eV": 0, "nearest_atoms": ["O -0.90 1.13 -0.90", "Ga -0.74 -0.84 -0.74", "S 1.51 0.55 1.51", "Ga 0.06 1.92 -2.38", "Ga -2.38 1.92 0.06", "P 1.33 -2.10 -1.25", "P -1.25 -2.10 1.33", "Ga 0.17 1.91 2.89", "Ga 2.89 1.91 0.17", "Ga 2.87 -0.80 2.87", "Ga -2.50 -1.09 -2.50", "P -1.17 3.28 1.53", "P 1.53 3.28 -1.17"], "next_state_found": {"method": "HSE06", "higher_by_eV": {"HSE06": 0.46}, "net_spin_μB": 0, "structure": "One O lies 0.83 Å from a 4-fold site of P, with 3 Ga at 1.91 to 2.04 Å. One S lies on a 4-fold site of P, with 4 Ga at 2.39 to 2.72 Å. Those two atoms are 4.34 Å apart. Of the host's other atoms, these have drawn together: Ga–Ga from 3.85 to 2.67 Å."}}, {"method": "HSE06, with r²SCAN's change to the finer mesh in its energy", "charge": -1, "stable_for_fermi_levels_eV": null, "net_spin_μB": 1, "structure": "One O lies 0.95 Å from a 4-fold site of P, with 3 Ga at 1.88 to 2.08 Å. One S lies on a 4-fold site of P, with 4 Ga at 2.35 to 2.80 Å. Those two atoms are 4.56 Å apart. Of the host's other atoms, these have drawn together: Ga–Ga from 3.85 to 2.68 Å. Its largest moments, in μB, are 0.21 on Ga and 0.19 on Ga.", "energy_eV": {"HSE06": 47.117}, "of_which_Kumagai_Oba_correction_eV": 0.131}, {"method": "HSE06, with r²SCAN's change to the finer mesh in its energy", "charge": -2, "stable_for_fermi_levels_eV": null, "net_spin_μB": 0, "structure": "One O lies between the sites, with 3 Ga at 1.84 to 2.09 Å. One S lies on a 4-fold site of P, with 4 Ga at 2.33 to 2.82 Å. A 4-fold site of P is empty, 1.09 Å from the O and 4.05 Å from the S. Those two atoms are 4.62 Å apart. Of the host's other atoms, these have drawn together: Ga–Ga from 3.85 to 2.88 Å and Ga–Ga from 3.85 to 2.59 Å.", "energy_eV": {"HSE06": 49.495}, "of_which_Kumagai_Oba_correction_eV": 0.473}], "search": {"charges_tried": [-2, -1, 0, 1, 2, 3, 4], "r2SCAN_relaxations_in_the_small_cell": 355, "r2SCAN_relaxations_in_the_main_cell": 36, "HSE06_relaxations": 20}, "host_crystal": {"lattice": "relaxed in r²SCAN", "primitive_cell_Å": ["2.7255 -2.7255 0.0000", "-2.7255 0.0000 -2.7255", "2.7255 2.7255 0.0000"], "atoms_Å": ["Ga 0.0000 0.0000 0.0000", "P 1.3628 -1.3628 -1.3627"], "static_permittivity_in_r2SCAN_xx_yy_zz": [11.4, 11.4, 11.4], "supercells": {"small": {"atoms": 64, "nearest_image_Å": 10.9}, "main": {"atoms": 216, "nearest_image_Å": 16.4, "matrix": [[-3, -6, -3], [-3, 0, 3], [-3, 0, -3]], "k_point": [0.23, -0.23, -0.25]}, "large": {"atoms": 512, "nearest_image_Å": 21.8}}}, "notes_on_the_results": {"notes_with_values_in_HSE06_unless_they_name_another_method": ["O_P–S_P(0) has more of the host's atoms off their sites than at +2, so its further carriers may be held by the rearranged host as much as by the defect."]}, "run_times": ["search of many r²SCAN relaxations, four at a time, in the small cell, 11 runs (64 atoms): 739 to 1,550 s each on 16 vCPUs (AMD EPYC).", "r²SCAN relaxation, in the main cell, 38 runs: 4 to 15 s each on one H100.", "HSE06 band edges, in the primitive cell (2 atoms): 6 s on 32 vCPUs (AMD EPYC).", "r²SCAN band edges, in the primitive cell, 2 runs (2 atoms): 5 to 24 s each on 32 vCPUs (AMD EPYC).", "HSE06 relaxation, in the main cell, 21 runs: 10 to 43 s each on one H100.", "r²SCAN single point, in the main cell on 2×2×2 k-points, 28 runs: 7 to 13 s each on one H100.", "r²SCAN single point, in the main cell, 12 runs: 4 to 6 s each on one H100.", "r²SCAN relaxation, in the large cell, 4 runs: 11 to 24 s each on one H100."]}